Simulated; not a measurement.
{"formula": "Ba2Rh3AgBi4", "space_group": "P-4m2", "property": "electric field gradients and quadrupole couplings", "method": {"name": "r²SCAN+rVV10", "program": "dft", "known_error": "In our tests on 74 crystals, 83 quadrupole couplings of various elements lay typically 10% from the measured ones, and within 25% four times in five, though small ones can be far off."}, "notes": ["The gradients are for atoms at rest. Vzz is the tensor's principal value of largest size. A coupling is the size of eQVzz/h, for the isotope's tabulated quadrupole moment Q (Stone, IAEA, INDC(NDS)-0833, 2021, and for Bi arXiv:2503.19488). A site's number counts its element's sites in the structure's order. The gradients are calculated with harder PAW data than usual, which can change the gradients at elements other than Bi by about a tenth.", "Spin–orbit coupling is left out, which can move the gradients at and beside Bi. In our tests it moved some heavy elements' by next to nothing, and Bi's in Bi₂Se₃ by over half."], "caution": "Some of these results are doubtful; see the notes after them.", "values": {"sites": {"Ba": {"Vzz_1e21_V_per_m2": -1.96, "asymmetry": 0.49, "isotope": "137Ba", "quadrupole_coupling_size_MHz": 11.2, "highest_NQR_line_MHz": 5.81}, "Rh1": {"Vzz_1e21_V_per_m2": 2.05, "asymmetry": 0.0}, "Rh2": {"Vzz_1e21_V_per_m2": -1.93, "asymmetry": 0.38}, "Ag": {"Vzz_1e21_V_per_m2": 2.27, "asymmetry": 0.0}, "Bi1": {"Vzz_1e21_V_per_m2": -34.0, "asymmetry": 0.0, "Vzz_axis": "along c", "isotope": "209Bi", "quadrupole_coupling_size_MHz": 346, "highest_NQR_line_MHz": 57.7}, "Bi2": {"Vzz_1e21_V_per_m2": -33.0, "asymmetry": 0.0, "Vzz_axis": "along c", "isotope": "209Bi", "quadrupole_coupling_size_MHz": 337, "highest_NQR_line_MHz": 56.2}, "Bi3": {"Vzz_1e21_V_per_m2": 3.17, "asymmetry": 0.24, "Vzz_axis": "along c (towards a neighbouring Rh)", "isotope": "209Bi", "quadrupole_coupling_size_MHz": 32.4, "highest_NQR_line_MHz": 5.37}}}, "structure": {"cell": {"a": 4.879, "c": 10.718}, "sites": [["Ba", "2g", 0, 0.5, 0.2468], ["Rh", "1a", 0, 0, 0], ["Rh", "2g", 0, 0.5, 0.6167], ["Ag", "1b", 0.5, 0.5, 0], ["Bi", "1c", 0.5, 0.5, 0.5], ["Bi", "1d", 0, 0, 0.5], ["Bi", "2g", 0, 0.5, 0.8682]], "relaxed_in": "r²SCAN+rVV10", "starting_structure": "a calculated one from the Alexandria database"}, "ground_state": {"method": "r²SCAN+rVV10", "program": "dft", "energy_above_hull_meV_per_atom": 60, "magnetic_order": "none"}, "notes_on_the_results": {"notes": ["By Löwdin's projections, Bi1's p orbital along the axis of Vzz holds 1.20 electrons, and the two across it 1.01 each on average; Bi2's p orbital along the axis of Vzz holds 1.19 electrons, and the two across it 1.01 each on average; Bi3's p orbital along the axis of Vzz holds 1.13 electrons, and the two across it 1.18 each on average. These counts move charge from anions to cations, so they compare only between sites with like neighbours, and to about 0.03 electron. In our tests an imbalance of under 0.2 electron followed the gradient poorly.", "At Ba, Rh1, Rh2 and Ag, a coarser mesh of k-points may change the gradient by up to a quarter, or by 0.04 × 10²¹ V/m² where it is small."]}, "run_times": {"this_property": ["r²SCAN+rVV10 single point with electric field gradients, 2 runs (10 atoms, 800 eV cutoff): 48 s (726 k-points) and 62 s (1,568 k-points) on 16 vCPUs (AMD EPYC).", "r²SCAN+rVV10 single point (10 atoms, 384 k-points): 62 s on 4 vCPUs (AMD EPYC).", "Together these used 33 vCPU-minutes."]}}